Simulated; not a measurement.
{"formula": "KCrS2", "space_group": "R-3m", "property": "electric field gradients and quadrupole couplings", "method": {"name": "r²SCAN", "program": "dft", "known_error": "In our tests on 74 crystals, none a known magnet or with a U, 83 quadrupole couplings lay typically 10% from the measured ones, but small ones can be far off, and in four salts with nearly degenerate d orbitals Fe's Mössbauer splittings were mostly 1.6 to 3 times too large."}, "notes": ["The gradients are for atoms at rest. Vzz is the tensor's principal value of largest size. A coupling is the size of eQVzz/h, for the isotope's tabulated quadrupole moment Q (Stone, IAEA, INDC(NDS)-0833, 2021).", "The gradients are those of the magnetic state, whose order, uneven filling of the orbitals or slight distortion can give a site a gradient or an asymmetry that the structure's symmetry forbids. Where it makes a site's atoms differ, the largest is given. An NQR line leaves out the hyperfine field of that order, which would split it.", "The remaining notes are on the crystal's structure and ground state.", "r²SCAN can choose the wrong magnetic order, or give one to a crystal that really has none."], "caution": "The crystal's structure or ground state is in some doubt; see the notes after the results.", "values": {"sites": {"K": {"Vzz_1e21_V_per_m2": -3.38, "asymmetry": 0.0, "Vzz_axis": "along c", "isotope": "39K", "quadrupole_coupling_size_MHz": 4.93, "highest_NQR_line_MHz": 2.47}, "Cr": {"Vzz_1e21_V_per_m2": 1.04, "asymmetry": 0.0, "isotope": "53Cr", "quadrupole_coupling_size_MHz": 3.77, "highest_NQR_line_MHz": 1.89}, "S": {"Vzz_1e21_V_per_m2": -2.31, "asymmetry": 0.0, "isotope": "33S", "quadrupole_coupling_size_MHz": 3.88, "highest_NQR_line_MHz": 1.94}}}, "structure": {"cell": {"a": 3.649, "c": 21.251}, "sites": [["K", "3a", 0, 0, 0], ["Cr", "3b", 0, 0, 0.5], ["S", "6c", 0, 0, 0.2261]], "relaxed_in": "r²SCAN", "starting_structure": "a measured one from the Crystallography Open Database"}, "ground_state": {"method": "r²SCAN", "program": "dft", "energy_above_hull_meV_per_atom": 0, "magnetic_order": "ferromagnetic", "kind_of_order_is_decided_in_this_method": false}, "notes_on_the_results": {"notes": ["The remaining notes are on the crystal's structure and ground state.", "The magnetic order is undecided, since the lowest states are too close to rank with confidence.", "The gap depends on the order: in r²SCAN and on the same k-points, another state, with opposed spins and no net moment, has a gap that is 0.19 eV wider.", "Without a U, the gap in r²SCAN of a compound with moments on an open d shell can be several times too narrow."]}, "run_times": {"this_property": ["r²SCAN single point with electric field gradients (4 atoms, 512 k-points, spin-polarised): 14 s on 4 vCPUs (AMD EPYC)."]}}